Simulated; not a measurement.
{"material": "amorphous SiO₂/largely crystalline HfO₂ with an oxide layer of 75% Ag and 25% C", "family": "dipole layers between amorphous silica and largely crystalline hafnia", "design": {"dopant": "C", "codopant": "Ag", "share": 75}, "added_cations_1e14_per_cm2": {"Ag": 5.44, "C": 1.81}, "method": "Learned potentials made this structure. NEP89 quenched the two films, and PET-MAD relaxed them, and then, with every mass set to 25 u, melted the middle of the stack at 5000 K, held it at 3200 K for 4.5 ps, cooled it to 1400 K in 9 ps and then to 100 K, and relaxed it. r²SCAN at 500 eV (PAW, Γ point, dipole correction) then relaxed it for up to 12 steps, towards 0.12 eV/Å. Atoms tagged 0 stayed where the potentials put them, and those tagged 2 moved as one body. The undoped stacks' and crystalline oxides' values were calculated beforehand in the DFT code, with the same PAW files. A threshold shift is the vacuum step of a blank, which is the same stack with a layer of HfO₂, less this stack's. In trials with C alone, no chain of bonds joined the silica to the hafnia in 12 of 16 cells. The shift of such a cell is that of two separate faces with the oxide between them, and not of a bonded gate stack. About half of the carbon was free CO₂.", "check_against_measurements": "This method missed its check: for six elements, differences between mean shifts were 0.32 V off, where 0.25 was allowed and predicting no change gives 0.44. That supports a large change's direction, and not its size. The other quantities are unchecked. No measured shift was compared for Ag. No measured shift was compared for C.", "limits": "There is no silicon channel, gate metal or fixed charge, and the layer was put at the interface by hand. The potentials have no explicit long-range electrostatics. PET-MAD's energies favour large dipoles more than r²SCAN's do, so it probably exaggerates differences between layers. The slab's free faces can set its gap. The melt's height is fixed by an assumed volume for each oxide, which the added thickness mostly repeats.", "note": "This is one small glass. Its step scatters from glass to glass by 0.6 to 1.2 V, depending on the layer, so only the mean of many is a prediction. A state's shares are as the DFT code divides it among the atoms, and another division would give other shares.", "zero_of_the_shifts": "The blank only adds HfO₂ to HfO₂, which should shift nothing, yet its vacuum step lies 0.26 ± 0.05 V from that of the stack with no layer, for an unknown cause. So the zero of these shifts is unsure by about that much, and those from the blank were mostly more negative than the measured ones.", "threshold_shift_of_all_cells_V": {"mean": -0.906, "standard_error": 0.093, "cells": 125, "mean_from_the_stack_with_no_layer": -0.631}, "r2SCAN": {"vacuum_step_hafnia_less_silica_eV": -1.942, "slab_gap_eV": 2.088, "highest_filled_state_shares": {"O": 0.39, "Si": 0.01, "Hf": 0.02, "Ag": 0.58, "C": 0.0}, "lowest_empty_state_shares": {"O": 0.36, "Si": 0.01, "Hf": 0.05, "Ag": 0.58, "C": 0.01}, "threshold_shift_V": 0.944, "largest_force_left_eV_per_angstrom": 0.071, "dopants": {"Ag": {"effective_coordination_number": 2.69, "oxygen_bond_angstrom": 2.243, "share_of_its_oxygens_on_Si": 0.31, "share_of_its_oxygens_on_Hf": 0.77}, "C": {"effective_coordination_number": 2.0, "oxygen_bond_angstrom": 1.161, "share_of_its_oxygens_on_Si": 0.0, "share_of_its_oxygens_on_Hf": 0.0}}, "Si_O_Si_bridges": 45, "oxygens_on_one_Si": 6, "O_O_bonds": 0}, "structure_from_the_learned_potentials": {"cell_angstrom": [10.5, 10.5, 29.0], "elements": "O O Si Si Si Si O Si O O O Si O O O O O O O O Si Si Si Si O O O O O O O Si O O O O O O Si O Si O O O Si Si Si Si O O Si Si Si O O O Si O O O O O O Si Si Si O O O O O O Hf O O O Hf O Hf O O Hf Hf O Hf O O O O Hf O Hf Hf O O O O O O O O O O O O O O O O Hf O O Hf Hf O Hf O O O O Hf Hf Hf O Hf Hf Hf Hf O O O O O O Hf O O O O Hf Hf O O Hf Ag Ag Ag O O O Ag Ag C O Ag C O O O", "tags": "010000111110011101010010010000100010011011011011111011111011000100110000112111222221222122211122112221212111111212222112121212211211222112112121111111111111111", "positions_angstrom": [[1.488, 1.186, 6.914], [3.673, 1.528, 9.759], [5.208, 3.607, 6.258], [2.001, 6.512, 8.479], [0.108, 1.765, 7.609], [2.524, 10.424, 6.688], [0.338, 7.701, 14.562], [9.299, 0.404, 12.315], [3.894, 3.257, 11.748], [2.804, 0.788, 12.011], [9.222, 3.223, 11.023], [10.142, 4.735, 7.909], [2.964, 9.984, 8.207], [8.502, 7.944, 10.425], [4.514, 9.406, 10.114], [6.324, 7.696, 11.749], [0.076, 7.246, 5.115], [9.84, 9.8, 13.363], [6.92, 10.474, 6.127], [4.823, 9.674, 12.64], [5.449, 0.636, 6.461], [6.545, 5.991, 6.4], [4.383, 4.817, 11.619], [3.738, 6.014, 6.123], [5.057, 3.62, 7.875], [6.745, 3.757, 9.792], [7.717, 6.801, 5.644], [5.443, 2.107, 5.781], [2.614, 6.814, 5.291], [1.752, 9.341, 5.757], [2.191, 7.054, 9.962], [5.653, 4.68, 8.938], [9.348, 0.839, 7.1], [1.266, 7.563, 7.483], [8.769, 7.026, 13.011], [9.539, 5.99, 7.088], [3.376, 6.123, 7.708], [2.538, 8.53, 12.031], [10.298, 6.581, 13.507], [9.103, 8.836, 6.23], [3.191, 9.859, 12.682], [0.061, 1.734, 9.224], [10.342, 3.314, 7.128], [9.216, 10.389, 10.733], [8.206, 4.255, 10.284], [9.23, 7.217, 6.044], [2.967, 2.118, 11.096], [5.613, 9.132, 11.321], [4.618, 5.208, 10.04], [9.009, 4.571, 8.971], [0.077, 2.338, 10.738], [4.172, 0.146, 9.086], [2.183, 7.013, 11.58], [10.433, 5.074, 14.204], [7.944, 5.545, 11.168], [0.732, 6.603, 12.156], [7.873, 7.068, 11.646], [7.96, 9.428, 8.324], [1.587, 2.937, 10.814], [6.811, 10.004, 10.703], [6.523, 4.466, 5.832], [3.907, 4.44, 5.695], [3.986, 0.092, 5.941], [8.147, 9.456, 9.957], [1.427, 7.761, 5.866], [8.323, 10.082, 6.898], [5.746, 4.814, 12.455], [3.277, 5.918, 12.103], [5.176, 6.732, 5.933], [1.083, 5.178, 8.519], [6.45, 5.825, 8.051], [5.37, 0.556, 8.08], [7.62, 1.561, 19.529], [7.141, 3.5, 18.988], [7.48, 4.349, 22.063], [0.331, 1.448, 15.131], [0.298, 3.465, 15.443], [7.481, 6.02, 18.23], [7.48, 8.13, 23.442], [0.485, 6.883, 21.86], [3.98, 4.355, 22.072], [5.731, 5.465, 22.346], [3.978, 8.133, 23.448], [9.283, 8.108, 19.339], [5.73, 0.221, 22.355], [0.48, 4.354, 22.072], [9.23, 1.584, 23.835], [5.825, 4.489, 16.434], [2.229, 1.589, 23.842], [3.98, 2.885, 23.466], [5.73, 1.586, 23.832], [0.431, 6.993, 19.779], [7.457, 7.261, 19.79], [5.676, 5.776, 20.234], [2.23, 9.281, 23.879], [2.23, 4.033, 23.885], [7.763, 0.932, 17.663], [4.248, 3.424, 18.742], [9.226, 4.029, 23.884], [0.483, 9.608, 22.062], [3.972, 1.636, 21.879], [9.198, 0.461, 20.272], [2.229, 6.838, 23.826], [3.652, 2.155, 14.87], [7.479, 1.631, 21.877], [0.604, 0.652, 18.147], [1.778, 3.927, 16.635], [3.924, 5.973, 18.185], [3.64, 0.62, 18.013], [5.702, 4.778, 18.31], [5.276, 0.594, 15.419], [3.968, 6.884, 21.862], [0.742, 9.938, 14.788], [0.482, 8.131, 23.447], [5.732, 9.277, 23.874], [2.23, 0.227, 22.36], [7.48, 9.604, 22.056], [1.134, 9.181, 16.596], [8.005, 1.075, 13.013], [3.978, 9.608, 22.062], [2.122, 9.91, 18.176], [0.48, 2.884, 23.467], [3.884, 1.653, 19.657], [9.231, 6.834, 23.814], [0.431, 1.624, 19.813], [9.23, 5.465, 22.346], [2.23, 5.471, 22.351], [4.042, 7.177, 19.793], [5.744, 0.918, 20.107], [5.733, 4.031, 23.885], [0.056, 1.418, 12.062], [1.97, 2.933, 19.59], [5.728, 6.837, 23.813], [0.482, 1.636, 21.88], [7.48, 2.882, 23.463], [2.241, 5.737, 20.219], [9.472, 2.925, 19.506], [9.229, 9.274, 23.872], [9.22, 5.72, 20.256], [8.958, 4.54, 18.489], [9.232, 0.221, 22.355], [2.172, 8.183, 19.334], [7.478, 6.878, 21.858], [2.406, 4.496, 18.442], [0.457, 6.762, 16.493], [8.323, 0.69, 15.254], [5.745, 4.746, 14.469], [5.72, 8.235, 19.543], [2.241, 0.385, 20.228], [9.339, 3.797, 16.678], [6.832, 2.838, 12.696], [9.224, 9.733, 17.739], [3.998, 7.957, 15.969], [0.426, 5.59, 18.312], [6.918, 2.611, 16.431], [4.444, 1.361, 15.148], [2.61, 9.949, 14.185], [4.088, 7.319, 15.017], [3.928, 8.592, 16.945]]}, "structure_after_r2SCAN": {"cell_angstrom": [10.5, 10.5, 29.0], "elements": "O O Si Si Si Si O Si O O O Si O O O O O O O O Si Si Si Si O O O O O O O Si O O O O O O Si O Si O O O Si Si Si Si O O Si Si Si O O O Si O O O O O O Si Si Si O O O O O O Hf O O O Hf O Hf O O Hf Hf O Hf O O O O Hf O Hf Hf O O O O O O O O O O O O O O O O Hf O O Hf Hf O Hf O O O O Hf Hf Hf O Hf Hf Hf Hf O O O O O O Hf O O O O Hf Hf O O Hf Ag Ag Ag O O O Ag Ag C O Ag C O O O", "tags": "010000111110011101010010010000100010011011011011111011111011000100110000112111222221222122211122112221212111111212222112121212211211222112112121111111111111111", "positions_angstrom": [[1.488, 1.186, 6.914], [3.689, 1.534, 9.768], [5.208, 3.607, 6.258], [2.001, 6.512, 8.479], [0.108, 1.765, 7.609], [2.524, 10.424, 6.688], [0.265, 7.88, 14.496], [9.16, 0.511, 12.214], [3.917, 3.3, 11.745], [2.833, 0.84, 12.041], [9.27, 3.27, 11.014], [10.142, 4.735, 7.909], [2.964, 9.984, 8.207], [8.443, 7.951, 10.413], [4.474, 9.412, 10.128], [6.25, 7.683, 11.728], [0.076, 7.246, 5.115], [9.548, 9.94, 13.364], [6.92, 10.474, 6.127], [4.755, 9.642, 12.675], [5.449, 0.636, 6.461], [6.545, 5.991, 6.4], [4.342, 4.879, 11.608], [3.738, 6.014, 6.123], [5.057, 3.62, 7.875], [6.747, 3.775, 9.811], [7.717, 6.801, 5.644], [5.443, 2.107, 5.781], [2.614, 6.814, 5.291], [1.752, 9.341, 5.757], [2.153, 7.086, 9.958], [5.653, 4.68, 8.938], [9.348, 0.839, 7.1], [1.266, 7.563, 7.483], [8.678, 7.139, 13.003], [9.539, 5.99, 7.088], [3.376, 6.123, 7.708], [2.46, 8.577, 12.045], [10.206, 6.725, 13.486], [9.103, 8.836, 6.23], [3.13, 9.892, 12.719], [0.093, 1.75, 9.223], [10.342, 3.314, 7.128], [9.152, 10.43, 10.668], [8.216, 4.274, 10.288], [9.23, 7.217, 6.044], [2.997, 2.145, 11.1], [5.55, 9.13, 11.341], [4.616, 5.232, 10.034], [8.995, 4.592, 8.962], [0.103, 2.359, 10.731], [4.172, 0.146, 9.086], [2.118, 7.062, 11.575], [10.237, 5.24, 14.216], [7.946, 5.553, 11.196], [0.662, 6.662, 12.153], [7.804, 7.086, 11.631], [7.96, 9.428, 8.324], [1.607, 2.952, 10.843], [6.763, 9.989, 10.726], [6.523, 4.466, 5.832], [3.907, 4.44, 5.695], [3.986, 0.092, 5.941], [8.09, 9.461, 9.945], [1.427, 7.761, 5.866], [8.323, 10.082, 6.898], [5.682, 4.952, 12.49], [3.207, 5.952, 12.081], [5.176, 6.732, 5.933], [1.083, 5.178, 8.519], [6.45, 5.825, 8.051], [5.37, 0.556, 8.08], [7.015, 2.047, 19.554], [6.582, 3.96, 18.938], [6.876, 4.858, 22.055], [0.018, 1.682, 15.08], [-0.11, 3.695, 15.509], [6.903, 6.463, 18.178], [6.877, 8.639, 23.434], [-0.118, 7.392, 21.853], [3.377, 4.864, 22.065], [5.127, 5.975, 22.338], [3.375, 8.642, 23.44], [8.701, 8.571, 19.294], [5.127, 0.731, 22.347], [-0.123, 4.863, 22.064], [8.626, 2.093, 23.827], [5.254, 4.743, 16.446], [1.626, 2.098, 23.834], [3.376, 3.394, 23.458], [5.127, 2.095, 23.824], [-0.166, 7.463, 19.76], [6.881, 7.701, 19.751], [5.095, 6.245, 20.219], [1.627, 9.79, 23.871], [1.627, 4.543, 23.878], [7.151, 1.372, 17.755], [3.684, 3.885, 18.809], [8.623, 4.538, 23.876], [-0.12, 10.117, 22.054], [3.369, 2.145, 21.871], [8.613, 0.944, 20.276], [1.625, 7.348, 23.818], [2.952, 2.579, 14.917], [6.875, 2.14, 21.869], [0.011, 1.116, 18.117], [1.271, 4.252, 16.741], [3.353, 6.415, 18.173], [3.04, 1.078, 17.998], [5.133, 5.215, 18.266], [4.776, 1.183, 15.27], [3.365, 7.393, 21.854], [0.523, 10.154, 14.682], [-0.121, 8.64, 23.439], [5.129, 9.786, 23.866], [1.627, 0.736, 22.352], [6.877, 10.113, 22.048], [0.596, 9.596, 16.562], [7.862, 1.274, 12.773], [3.375, 10.118, 22.055], [1.525, 10.377, 18.171], [-0.123, 3.393, 23.459], [3.287, 2.103, 19.655], [8.628, 7.343, 23.806], [-0.172, 2.08, 19.801], [8.627, 5.974, 22.338], [1.626, 5.98, 22.343], [3.474, 7.638, 19.77], [5.136, 1.377, 20.137], [5.13, 4.54, 23.877], [0.028, 1.393, 12.025], [1.398, 3.375, 19.645], [5.125, 7.346, 23.805], [-0.122, 2.145, 21.872], [6.877, 3.391, 23.455], [1.649, 6.213, 20.222], [8.908, 3.415, 19.512], [8.626, 9.784, 23.864], [8.609, 6.192, 20.233], [8.395, 4.981, 18.442], [8.628, 0.73, 22.348], [1.578, 8.64, 19.312], [6.875, 7.387, 21.851], [1.854, 4.932, 18.513], [0.096, 7.106, 16.477], [8.188, 1.044, 15.035], [5.471, 4.904, 14.494], [5.144, 8.686, 19.5], [1.634, 0.832, 20.214], [8.856, 4.139, 16.663], [6.749, 3.041, 12.741], [8.621, 10.235, 17.604], [3.575, 8.272, 16.054], [-0.151, 6.028, 18.318], [6.653, 2.935, 16.185], [3.849, 1.87, 15.103], [2.441, 10.056, 14.179], [3.793, 7.525, 15.204], [3.39, 9.02, 16.932]]}, "run_times": ["melt and quench of 2 cells with the learned potential PET-MAD, 64 runs (159 atoms): 2,135 to 7,452 s each on 4 vCPUs (AMD EPYC, Intel Xeon).", "r²SCAN relaxation, 126 runs (159 atoms): 114 to 886 s each on 16 vCPUs (AMD EPYC, Intel Xeon).", "HSE06 single point, 4 runs (159 atoms): 567 to 666 s each on 16 vCPUs (AMD EPYC, Intel Xeon)."]}